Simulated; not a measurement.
{"formula": "SrIrF6", "space_group": "R-3", "property": "refractive index and optical absorption", "method": {"name": "r²SCAN by independent particles, moved to HSE06's gap, without excitons, local fields, phonons or spin–orbit coupling", "program": "dft", "known_error": "We have no test on magnets, and in our tests on 54 other crystals with direct gaps over 1.2 eV, it missed the refractive index measured below the gap by 3% on average."}, "notes": ["Spin–orbit coupling, which is left out, may change the gap and this spectrum.", "The onsets share the error of HSE06's gap. In our one test on a magnet of a 4d or 5d metal HSE06's gap was about 2 eV wider than the measured one, and in 44 magnetic insulators of 3d metals it missed by 0.7 eV on average.", "Coordinates of k are in the reciprocal axes of the conventional cell.", "The remaining notes are on the crystal's structure and ground state.", "With spin–orbit coupling a gap in r²SCAN is usually too narrow, so it needn't be nearer the real one than the gap without.", "The magnetic orders were compared without spin–orbit coupling, which is strong on Ir, and can change which is lowest.", "r²SCAN can choose the wrong magnetic order, or give one to a crystal that really has none."], "caution": "Some of these results are doubtful; see the notes after them.", "values": {"refractive_index_at_long_wavelengths": 1.57, "electronic_permittivity": 2.46, "refractive_index_at_589_nm": 1.68, "refractive_index_at_589_nm_by_polarisation": {"across c": 1.64, "along c": 1.76}, "birefringence_at_long_wavelengths": 0.026, "birefringence_at_589_nm": 0.128, "abbe_number": null, "onset_of_direct_absorption_at_1_per_μm_eV": 2.2, "onset_above_band_gap_eV": 0.09, "onset_of_direct_absorption_at_10_per_μm_eV": 5.72, "direct_absorption_at_589_nm_per_μm": 0, "efficiency_of_an_ideal_solar_cell_0.5_μm_thick_by_direct_absorption_percent": 4.4}, "structure": {"cell": {"a": 5.367, "c": 15.368}, "sites": [["Sr", "3a", 0, 0, 0], ["Ir", "3b", 0, 0, 0.5], ["F", "18f", -0.0328, 0.3531, 0.9084]], "relaxed_in": "r²SCAN", "starting_structure": "a calculated one from the Open Quantum Materials Database"}, "ground_state": {"method": "r²SCAN", "program": "dft", "energy_above_hull_meV_per_atom": 34, "magnetic_order": "ferromagnetic", "kind_of_order_is_decided_in_this_method": false}, "notes_on_the_results": {"notes": ["Every transition is moved up by 1.61 eV, which makes the least direct gap 2.20 eV, as in HSE06. The band gap in HSE06 is 2.11 eV, and without phonons nothing is absorbed between the two.", "The transition across r²SCAN's least direct gap, at the zone-boundary point k = (0.5, 0, 0.5), is forbidden or nearly so: its Kane energy 2|p|²/m is under 0.01 eV. No transition at that point up to 3.0 eV higher has a mean Kane energy of 1 eV.", "Up to 9 eV, the mean ε₂, smoothed by 0.1 eV, has peaks of 2.0 at 6.0 eV and 0.14 at 7.2 eV.", "The mean index doesn't rise from 656 nm to 486, where it is 1.61 and 1.53, so it has no Abbe number.", "Sunlight (AM1.5G) offers 12.4 mA/cm² above the band gap of 2.11 eV, of which a film 500 nm thick on a mirror, with no reflection at its front, absorbs 2.7 by direct transitions. With only the radiative loss of a perfect absorber with that gap, a film's efficiency would be 4.4%. That is as uncertain as the absorption near the edge.", "The shift exceeds the gap that it corrects, so the strength of the absorption near the edge is uncertain. Where that absorption is strong, the index is uncertain too, even at long wavelengths. In a magnet one shift for all transitions is crude, and those within an ion's own shell, which colour many such crystals, are missing. If p, d or f levels of Ir form a band edge, spin–orbit coupling mixes them, which can brighten a weak or forbidden transition, though not one that parity forbids.", "The remaining notes are on the crystal's structure and ground state.", "The crystal lies 34 meV per atom above another structure of this formula, one built by analogy with a form of BaIrF₆, in space group P-1.", "The magnetic order is undecided, since the lowest states are too close to rank with confidence.", "The gap depends on the order: in r²SCAN and on the same k-points, another state, with opposed spins and no net moment, has a gap that is 0.09 eV wider.", "Without a U, the gap in r²SCAN of a compound with moments on an open d shell can be several times too narrow.", "Spin–orbit coupling takes the ground state's largest spin moment from 0.52 to 0.34 μB."]}, "run_times": {"this_property": ["HSE06 single point with band energies (8 atoms, 4×4×4 k-mesh, bands at 1 k-point, spin-polarised): 17 s on 16 vCPUs (AMD EPYC).", "r²SCAN single point with independent-particle optics (8 atoms, 400 k-points, 72 bands, k·p interpolation between the k-points, spin-polarised): 71 s on 4 vCPUs (AMD EPYC).", "r²SCAN single point with independent-particle optics (8 atoms, 400 k-points, 1 k-point for the optics, 22 empty bands, spin-polarised): 49 s on 4 vCPUs (AMD EPYC).", "Together these used 13 vCPU-minutes."]}}